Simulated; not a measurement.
{"property": "XPS core-level shifts at a defect", "host": "silicon", "formula": "Si", "space_group": "Fd-3m", "defect": "N on a site of Si next to Sb on a site of Si", "symbol": "N_Si–Sb_Si(0)", "charge": 0, "series": ["Core-level shifts of N in silicon", "Core-level shifts of Sb in silicon", "Core-level shifts of the host's atoms around a guest on a site of Si next to Sb on a site of Si in silicon"], "method": "Every value is calculated by DFT, and not measured, in the plane-wave PAW program VASP 6.6.1. The cell has 216 sites, on a lattice from r²SCAN in our DFT code, with one mean-value k-point, a cutoff of 410 eV and the PAW files N, Sb_d_GW and Si_GW. The start is the lowest state of this charge in an earlier search of many sites, shapes and spins, in r²SCAN and HSE06. Its relaxation is in the meta-GGA r²SCAN, as a closed shell. That state's bonds, charges and core levels are used to choose at most three atoms, within 5.5 Å of the defect. On that structure, r²SCAN, the screened hybrid HSE06 and the GGA PBEsol give each one's binding energy as the difference of two total energies (ΔSCF), without and with a whole core hole. Its electron leaves the cell, the valence electrons relax, and the atoms and the other core electrons are held. The hole has no spin, and there is no spin–orbit coupling. Such an energy holds a constant of the PAW file, so only its shift is given, from a reference in the same supercell. Our own code aligns each cell with the perfect one by its far atoms' core levels, and takes out the potential of a charged defect's images, as Kumagai and Oba's point charges (Phys. Rev. B 89, 195205) in the crystal's calculated static permittivity. The warm-ups start from neutral atoms' density, which in a charged cell draws a harmless warning from VASP's mixer (BRMIX).", "definitions": "A positive shift is to a higher binding energy. It's that between two peaks of one sample, with one Fermi level, in the limit of few defects. A defect that moves the Fermi level also moves all the peaks together, which isn't counted. A charged defect's own potential is counted, with no screening by free carriers or by a nearby defect of the other sign. The initial-state part is from the Kohn–Sham core level in the ground state, and the screening part is the rest, which is negative where the electrons screen the hole better than at the reference. The final state is the one that an SCF with a closed shell reached, and there are no satellites, widths or intensities. Few atoms lie beside a dilute defect, so a shift doesn't show that its peak could be seen. A small v is a vacancy.", "lab_check": "This method missed its lab check, whose mark was a mean miss of 25%. On 36 shifts of a host's atom with one or two known bonds changed, r²SCAN's mean miss was 0.63 eV, or 56% of the measured shifts' mean size (59% in HSE06 and 52% in PBEsol). Of the 34 that were measured at 0.3 eV or more, it gave 33 the right sign and 1 almost no shift, but it gave the smaller shift of Si–H in silicon the wrong sign. All are lines of O, C, Si, Ge or As, so no metal's line was checked, and none was measured at a lone defect in a bulk crystal. They are of the same bond at a surface, at an interface or in a film, where its strain, screening and charge differ. Our shift was too large in 13 of the 14 where our defect was charged (mostly O–H), and too small in 15 of the 22 where it was neutral. On 6 shifts between two forms of a guest, mostly in heavily doped or implanted samples, r²SCAN's mean miss was 2.55 eV (89%), with every sign right. Most of that miss is from two shifts in SiO₂ between forms of opposite charge, which it made about 2.5 times too large.", "known_error": "In our tests in r²SCAN, a cell about twice as large moved 35 shifts at 16 charged defects by a mean 0.02 eV (1.5% of their mean size) and at most 0.08, and 12 shifts at 6 neutral ones by a mean 0.04 eV (6%) and at most 0.15, at a deep defect in silicon. A cutoff of 600 eV with harder PAW files for the light elements moved 20 shifts by a mean 0.01 eV (0.7%). Like atoms' core levels in the perfect cells differ by up to 0.04 eV, and mostly by under 0.01, so a shift of under 0.1 eV means little. Searching 61 defects again, with three times the random moves, found a lower state at 7 of their 183 stable charges (4%).", "notes": ["With one k-point, atoms that should be alike beside a deep defect in silicon can differ in their places and shifts, and the most shifted of them is the one given. ", "In our tests on a few gas molecules, the frozen core of this PAW file for Si made Si 2p shifts about 10% larger than all-electron ΔSCF's in PySCF with bonds to F or Cl, and about 20% with bonds to O."], "lines": [{"line": "N 1s", "atom": "N1", "which": "the defect's own N", "neighbours_in_r²SCAN": "3 Si at 1.83 to 1.84 Å", "against": "the line of N_Si(-1) in the same crystal", "shift_eV": {"r²SCAN": 0.36, "HSE06": 0.36, "PBEsol": 0.33}, "agreement_between_methods": "The three methods agree on the sign. They span 0.03 eV, or 9% of their mean size.", "parts_in_r²SCAN_eV": {"initial_state": 0.33, "screening": 0.03}, "alignment_and_images_included_in_r²SCAN_eV": 0.23, "reference_sites_in_r²SCAN": [{"neighbours": "3 Si at 1.83 Å"}]}, {"line": "Sb 3d", "atom": "Sb2", "which": "the defect's own Sb", "neighbours_in_r²SCAN": "3 Si at 2.54 to 2.55 Å and 1 N at 3.06 Å", "against": "the line of Sb_Si(+1) in the same crystal", "shift_eV": {"r²SCAN": -1.2, "HSE06": -1.21, "PBEsol": -1.07}, "agreement_between_methods": "The three methods agree on the sign. They span 0.14 eV, or 12% of their mean size.", "parts_in_r²SCAN_eV": {"initial_state": -1.18, "screening": -0.02}, "alignment_and_images_included_in_r²SCAN_eV": -0.25, "reference_sites_in_r²SCAN": [{"neighbours": "4 Si at 2.56 Å"}]}, {"line": "Si 2p", "atom": "Si4", "which": "the Si whose bonds the defect changes most, or one of several such, which is on or near a site of its own, 1.8 Å from the nearest part of the defect", "neighbours_in_r²SCAN": "1 N at 1.83 Å and 3 Si at 2.34 to 2.44 Å", "against": "the line of Si in the perfect crystal", "shift_eV": {"r²SCAN": 0.93, "HSE06": 0.95, "PBEsol": 0.84}, "agreement_between_methods": "The three methods agree on the sign. They span 0.11 eV, or 12% of their mean size.", "parts_in_r²SCAN_eV": {"initial_state": 0.86, "screening": 0.07}, "alignment_and_images_included_in_r²SCAN_eV": -0.01, "reference_sites_in_r²SCAN": [{"neighbours": "4 Si at 2.36 Å"}]}], "structure_in_r²SCAN": {"shape": "One N lies 0.83 Å from a 4-fold site of Si, with 3 Si at 1.83 to 1.84 Å. One Sb lies on a 4-fold site of Si, with 3 Si at 2.54 to 2.55 Å and 1 N at 3.06 Å. Those two atoms are 3.06 Å apart.", "largest_force_eV_per_Å": 0.02, "triplet_above_the_closed_shell_at_this_structure_and_k_point_eV": 1.06, "nearest_and_most_shifted_atoms": {"columns": "atom, x, y and z (Å from the defect's middle), and initial-state shift (eV; N 1s, Sb 3d and Si 2p) from its own site in the perfect crystal, or for one of the defect's own atoms from its reference", "rows": ["N1 -0.880 0.890 0.880 +0.33", "Sb2 0.881 -0.890 -0.880 -1.18", "Si3 -1.663 1.667 -0.580 +0.86", "Si4 0.580 1.667 1.663 +0.86", "Si5 -1.659 -0.580 1.659 +0.86", "Si6 -0.412 -2.434 -2.435 +0.05", "Si7 2.436 -2.435 0.412 +0.05", "Si8 2.430 0.415 -2.430 +0.06", "Si9 -0.455 3.153 3.150 -0.14", "Si10 -3.151 3.153 0.455 -0.14", "Si11 -3.149 0.456 3.148 -0.13", "Si12 -0.399 3.010 -2.172 +0.15", "Si13 2.172 3.011 0.398 +0.15", "Si14 -3.004 0.399 -2.171 +0.16", "Si15 2.171 0.399 3.004 +0.16", "Si16 -0.394 -2.166 3.004 +0.16", "Si17 -3.004 -2.166 0.394 +0.16"]}, "references": {"N_Si(-1)": "One N lies 0.76 Å from a 4-fold site of Si, with 3 Si at 1.83 Å.", "Sb_Si(+1)": "One Sb lies on a 4-fold site of Si, with 4 Si at 2.56 Å."}, "primitive_cell_Å": ["0.0000 2.7221 -2.7221", "-2.7221 -2.7221 0.0000", "0.0000 2.7221 2.7221"], "supercell_matrix": [[-3, -6, -3], [-3, 0, 3], [-3, 0, -3]], "nearest_image_Å": 16.3}, "run_times": ["r²SCAN relaxation in VASP, with core levels and a triplet's single point, 3 runs (216 atoms): 1,503 to 2,051 s each on 16 vCPUs (AMD EPYC).", "r²SCAN relaxation of the perfect cell in VASP, with core levels and Bader charges (216 atoms): 645 s on 16 vCPUs (AMD EPYC).", "r²SCAN single point in VASP, and its Bader charges in critic2 (216 atoms): 600 s on 16 vCPUs (AMD EPYC).", "r²SCAN single points without a core hole and with each, in VASP, from a semilocal warm-up, 4 runs (216 atoms): 929 to 1,857 s each on 16 vCPUs (AMD EPYC, Intel Xeon).", "HSE06 single point without a core hole, in VASP, from a semilocal warm-up, 4 runs (216 atoms): 1,399 to 2,857 s each on 16 vCPUs (AMD EPYC).", "HSE06 single point with a core hole, in VASP, from a semilocal warm-up, 6 runs (216 atoms): 1,426 to 3,343 s each on 16 vCPUs (AMD EPYC, Intel Xeon).", "PBEsol single points without a core hole and with each, in VASP, from a semilocal warm-up, 4 runs (216 atoms): 415 to 963 s each on 16 vCPUs (AMD EPYC).", "PBEsol single point without a core hole, in VASP, from a semilocal warm-up (216 atoms): 205 s on 16 vCPUs (AMD EPYC)."]}